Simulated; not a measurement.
{"formula": "C7H5KOS", "space_group": "C2/c", "property": "electric field gradients and quadrupole couplings", "method": {"name": "r²SCAN+rVV10", "program": "dft", "known_error": "In our tests on 74 crystals, 83 quadrupole couplings of various elements lay typically 10% from the measured ones, and within 25% four times in five, though small ones can be far off."}, "notes": ["The gradients are for atoms at rest. Vzz is the tensor's principal value of largest size. A coupling is the size of eQVzz/h, for the isotope's tabulated quadrupole moment Q (Stone, IAEA, INDC(NDS)-0833, 2021). A site's number counts its element's sites in the structure's order.", "Our tests had no ²H. Where water or a CH₃, NH₃ or NH₄ group turns, a measured coupling is an average, and can be far smaller.", "The remaining notes are on the crystal's structure and ground state.", "The gap in r²SCAN+rVV10 is typically 20 to 30% too narrow, by our tests."], "caution": "Some of these results are doubtful; see the notes after them.", "values": {"sites": {"K": {"Vzz_1e21_V_per_m2": 1.95, "asymmetry": 0.94, "Vzz_axis": "at 83° to its shortest bond (to O)", "isotope": "39K", "quadrupole_coupling_size_MHz": 2.84, "highest_NQR_line_MHz": 1.62}, "H1": {"Vzz_1e21_V_per_m2": 2.82, "asymmetry": 0.03, "isotope": "2H", "quadrupole_coupling_size_MHz": 0.195, "highest_NQR_line_MHz": 0.147}, "H2": {"Vzz_1e21_V_per_m2": 2.86, "asymmetry": 0.03, "isotope": "2H", "quadrupole_coupling_size_MHz": 0.198, "highest_NQR_line_MHz": 0.15}, "H3": {"Vzz_1e21_V_per_m2": 2.87, "asymmetry": 0.06, "isotope": "2H", "quadrupole_coupling_size_MHz": 0.198, "highest_NQR_line_MHz": 0.151}, "H4": {"Vzz_1e21_V_per_m2": 2.9, "asymmetry": 0.07, "isotope": "2H", "quadrupole_coupling_size_MHz": 0.201, "highest_NQR_line_MHz": 0.154}, "H5": {"Vzz_1e21_V_per_m2": 2.89, "asymmetry": 0.06, "isotope": "2H", "quadrupole_coupling_size_MHz": 0.199, "highest_NQR_line_MHz": 0.152}, "C1": {"Vzz_1e21_V_per_m2": 4.03, "asymmetry": 0.25}, "C2": {"Vzz_1e21_V_per_m2": 2.52, "asymmetry": 0.52}, "C3": {"Vzz_1e21_V_per_m2": 3.42, "asymmetry": 0.08}, "C4": {"Vzz_1e21_V_per_m2": 3.31, "asymmetry": 0.07}, "C5": {"Vzz_1e21_V_per_m2": 2.88, "asymmetry": 0.17}, "C6": {"Vzz_1e21_V_per_m2": 2.91, "asymmetry": 0.18}, "C7": {"Vzz_1e21_V_per_m2": 3.1, "asymmetry": 0.2}, "O": {"Vzz_1e21_V_per_m2": -14.9, "asymmetry": 0.21, "isotope": "17O", "quadrupole_coupling_size_MHz": 9.23, "highest_NQR_line_MHz": 2.74}, "S": {"Vzz_1e21_V_per_m2": 17.4, "asymmetry": 0.78, "isotope": "33S", "quadrupole_coupling_size_MHz": 29.3, "highest_NQR_line_MHz": 16.0}}}, "structure": {"cell": {"a": 30.821, "b": 4.013, "c": 11.699, "beta": 98.32}, "sites": [["K", "8f", 0.0409, 0.1399, 0.1361], ["H", "8f", 0.1144, 0.4316, 0.7409], ["H", "8f", 0.1514, 0.0906, 0.5675], ["H", "8f", 0.1844, 0.4027, 0.1803], ["H", "8f", 0.2228, 0.0669, 1.0094], ["H", "8f", 0.2395, 0.087, 0.3149], ["C", "8f", 0.0861, 0.4291, 0.4501], ["C", "8f", 0.1281, 0.3371, 0.4079], ["C", "8f", 0.1377, 0.4236, 0.2989], ["C", "8f", 0.1592, 0.1586, 0.4831], ["C", "8f", 0.1775, 0.3322, 0.2654], ["C", "8f", 0.199, 0.0702, 0.45], ["C", "8f", 0.2083, 0.1563, 0.3409], ["O", "8f", 0.0819, 0.3536, 0.551], ["S", "8f", 0.0451, 0.3681, 0.8594]], "relaxed_in": "r²SCAN+rVV10", "starting_structure": "a measured one from the Crystallography Open Database"}, "ground_state": {"method": "r²SCAN+rVV10", "program": "dft", "energy_above_hull_meV_per_atom": 159, "magnetic_order": "none"}, "notes_on_the_results": {"notes": ["Where the asymmetry is near 1, Vzz's sign and axis say little.", "The remaining notes are on the crystal's structure and ground state.", "Its volume ends 5% smaller than in the measured structure from which it began. The calculation leaves out thermal and zero-point expansion."]}, "run_times": {"this_property": ["r²SCAN+rVV10 single point with electric field gradients (60 atoms, 60 k-points): 21 s on 16 vCPUs (AMD EPYC)."]}}